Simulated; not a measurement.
{"formula": "CaSb2F8", "space_group": "C2/m", "property": "vacancy", "of": {"defect": "F vacancy", "site": ["F", "4i", 0.3891, 0, 0.0806], "charge": 0}, "method": {"name": "r²SCAN+rVV10 supercell, relaxed in a fixed cell", "program": "dft", "known_error": "In 25 pure metals the vacancy's energy was 0.3 eV from the measured one on average and up to 1.1 eV off, and five vacancies other than O's in compounds with a gap were 0.2 to 1.1 eV too low; no alloy or metallic compound was checked, and of magnetic compounds only two oxides, whose O vacancies were 0.3 and 0.9 eV too high."}, "notes": ["It is in a supercell of 88 atoms that repeats every 11.9 Å.", "In the compound the chemical potential of F is at most its element's, and wherever it is lower, the vacancy costs less by as much.", "Only the neutral defect was calculated, though in a crystal with a gap a charged one may cost less.", "An element's sites are numbered in the order in which the structure lists them.", "The values leave out spin–orbit coupling.", "The remaining notes are on the crystal's structure and ground state.", "The gap of a halide in r²SCAN+rVV10 is typically 25 to 35% too narrow, by our tests."], "values": {"formation_energy_with_its_atom_put_in_its_element_eV": 4.95, "the_same_with_no_atom_moved_eV": 5.1, "element_as": "F₂ molecules", "change_of_net_moment_muB": 1.0}, "structure": {"cell": {"a": 9.615, "b": 7.192, "c": 5.158, "beta": 106.9}, "sites": [["Ca", "2a", 0, 0, 0], ["Sb", "4i", 0.3389, 0, 0.6805], ["F", "4i", 0.1377, 0, 0.7041], ["F", "4i", 0.3891, 0, 0.0806], ["F", "8j", 0.1554, 0.2121, 0.2395]], "relaxed_in": "r²SCAN+rVV10", "starting_structure": "a calculated one from the Alexandria database"}, "ground_state": {"method": "r²SCAN+rVV10", "program": "dft", "energy_above_hull_meV_per_atom": 23, "magnetic_order": "none"}, "notes_on_the_results": {"notes": ["Of the sites that DFT relaxed, the cheapest is F2.", "Relaxing moves the nearest atom, Sb, by 0.22 Å inwards.", "The crystal's gap in r²SCAN+rVV10 is 4.97 eV, and the vacancy leaves 1.0 electrons in it, about 2.0 eV above the valence band, and 1.0 empty states in it, about 3.6 eV above the valence band.", "A learned potential (PET-OMat) gave DFT its first guesses, and found no other low minimum by pushing the atoms around this vacancy. Also relaxed: F1 from the undistorted crystal, 0.04 eV higher (its largest move is Sb's 0.45 Å and its highest filled level lies about 2.1 eV above the valence band); F3 from the undistorted crystal, 0.41 eV higher (its largest move is F's 0.92 Å, its shortest new contact is F–Sb at 2.15 Å and its highest filled level lies about 2.0 eV above the valence band)."]}, "run_times": {"this_property": ["The learned potential PET-OMat, relaxations of a supercell with a vacancy (87 atoms, 3 defect positions): 2.8 min on 16 vCPUs (AMD EPYC).", "r²SCAN+rVV10 relaxation in a fixed cell, 11 runs (4 k-points): from 37 s (87 atoms, spin-polarised, 4 steps) to 2.4 min (87 atoms, spin-polarised, 16 steps) on 16 vCPUs (AMD EPYC), summing to 11 min.", "r²SCAN+rVV10 single point, 16 runs: from 8 s (11 atoms, 128 k-points) to 74 s (87 atoms, 16 k-points, spin-polarised) on 16 vCPUs (AMD EPYC), summing to 8.8 min.", "r²SCAN+rVV10 single point (11 atoms, 32 k-points): 8 s on 4 vCPUs (AMD EPYC).", "Together these used 6.0 vCPU-hours.", "Its runs, timed or not, include those on the perfect crystal, but not any shared ones behind its element's energy."]}}